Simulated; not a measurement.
{"material": "amorphous Al₆₆Hf₂₈Si₆ oxynitride with 18% N", "family": "amorphous high-κ oxides", "design": {"base": "Al", "second": "Si", "second_percent": 6, "third": "Hf", "third_percent": 28, "fourth": null, "fourth_percent": 0, "nitrogen": 18}, "nominal_atomic_percent": {"Al": 26.07, "Hf": 11.06, "N": 10.89, "O": 49.62, "Si": 2.37}, "method": "One cell of this glass, which learned potentials quenched from the melt and DFT then relaxed. One cell's values scatter about the glass's. Springs kept the hot anions from pairing. So fast a quench leaves more disorder than a real glass has, and the composition may really crystallise or unmix. VASP then calculated the cells in r²SCAN+rVV10 at one k-point, without spin. A cell counts as relaxed if no force is over 0.15 eV/Å. A learned potential proposes how the ions follow a strain or a field, and directions in which it slides are pinned. That can leave one cell's modulus a fifth too high. The moduli are Voigt's averages, an upper bound. Neighbours are counted within 1.32 times the cation's usual distance to its three nearest anions, and their means are over the cations. The mean bond length averages each kind of bond's median. The formation energy is from the elements' crystals and molecules, whose runs had their own cutoff and k-meshes, with no correction. The electrons' responses are plain r²SCAN's. The spectrum is of independent electrons on a finer mesh, with the empty bands raised by HSE06's shift. Tauc's line is fitted where α is 30,000 to 200,000 per cm, and no gap is given where it ends well below the cells' lowest transitions. The index is at 633 nm, from ε∞ in a finite field, with that spectrum's dispersion.", "check_against_measurements": {"summary": "Against measurements on dense films and bulk glasses of oxides and oxynitrides, this method's mean error, and its root-mean-square error in a change, were: density 1% low and 5% (45 cases); Young's modulus 18% low and 21% (29 cases); index 1% high and 3% (34 cases); dielectric constant κ 3% low and 37% (76 cases); Tauc gap 13% low and 23% (31 cases, and 1 with no value). Over amorphous materials of all sorts, they were 1% high and 2% for 50 bond lengths, and 1% high and 13% for 53 coordination numbers. No formation energy or thermal conductivity was compared.", "properties": {"density": {"bar": "met", "least_change_taken_as_resolved": "12%"}, "Young's modulus": {"bar": "missed, with an error in a change of 21% (23% among films), against a bar of 11% and 64% for predicting no change", "least_change_taken_as_resolved": "26%"}, "refractive index": {"bar": "missed, with an error in a change of 4.1% among films, against a bar of 3.5% and 19% for predicting no change", "least_change_taken_as_resolved": "7%"}, "dielectric constant κ": {"bar": "missed, with an error in a change of 37% (45% among films), against a bar of 15% and 90% for predicting no change", "least_change_taken_as_resolved": "57%"}, "Tauc gap": {"bar": "missed, with an error in a change of 23%, against a bar of 9% and 39% for predicting no change", "least_change_taken_as_resolved": "26%"}, "mean bond length": {"bar": "missed, with an error in a change of 2.7% among films, against a bar of 2% and 22% for predicting no change", "least_change_taken_as_resolved": "4%"}, "mean coordination number": {"bar": "missed, with an error in a change of 13% (15% among films), against a bar of 10% and 69% for predicting no change", "least_change_taken_as_resolved": "17%"}}}, "atoms_in_the_cell": {"Al": 27, "Hf": 11, "N": 11, "O": 50, "Si": 2}, "density_g_per_cm3": 5.388, "youngs_modulus_gpa": 169.735, "mean_coordination": 4.9, "mean_bond_length_angstrom": 1.921, "formation_energy_ev_per_atom": -2.982, "bulk_modulus_gpa": 141.194, "shear_modulus_gpa": 65.301, "failures": [], "structure_from_the_learned_potential": {"cubic_cell_side_angstrom": 10.448, "positions_angstrom": {"Al": [[7.874, 0.937, 2.776], [5.502, 2.086, 5.547], [0.729, 0.193, 2.544], [7.141, 9.07, 0.708], [10.219, 8.007, 0.493], [7.85, 5.979, 0.933], [10.275, 2.397, 4.287], [5.435, 4.832, 7.096], [4.461, 4.466, 4.597], [1.41, 7.647, 2.686], [3.572, 9.081, 3.873], [1.845, 4.507, 8.972], [5.254, 0.772, 1.839], [0.979, 4.988, 0.872], [0.5, 3.852, 6.758], [6.478, 9.397, 3.861], [4.203, 4.879, 10.38], [5.074, 7.56, 9.03], [6.451, 3.799, 9.736], [2.682, 2.229, 0.609], [2.528, 7.403, 9.851], [3.795, 0.039, 6.361], [6.121, 3.703, 2.434], [10.187, 2.433, 1.5], [1.781, 5.005, 4.365], [1.007, 9.749, 8.404], [3.068, 2.056, 3.696]], "Hf": [[9.388, 5.322, 3.262], [8.278, 0.111, 5.98], [0.855, 10.147, 5.525], [9.064, 1.811, 8.836], [6.096, 0.435, 8.824], [9.079, 5.486, 8.354], [8.562, 8.62, 8.476], [3.124, 7.187, 6.774], [10.032, 7.364, 5.818], [4.998, 6.923, 2.151], [6.842, 7.011, 5.669]], "N": [[4.243, 6.751, 0.082], [1.853, 3.21, 7.738], [7.942, 0.203, 8.058], [8.321, 7.078, 7.173], [10.086, 9.274, 7.262], [9.323, 3.364, 7.491], [9.606, 1.334, 2.862], [0.679, 6.433, 3.893], [0.193, 4.035, 2.225], [2.568, 4.078, 0.211], [2.181, 0.289, 7.186]], "O": [[8.486, 6.599, 4.616], [9.096, 2.399, 0.185], [7.213, 2.135, 6.227], [3.972, 1.143, 4.945], [3.73, 1.697, 1.99], [6.736, 7.353, 1.043], [6.89, 2.231, 9.195], [8.723, 3.684, 4.735], [4.89, 9.935, 3.051], [0.165, 5.63, 6.89], [1.42, 1.405, 3.985], [2.96, 3.79, 3.782], [7.429, 9.705, 2.34], [6.616, 1.917, 2.013], [7.26, 4.646, 7.056], [6.905, 9.046, 5.653], [5.213, 6.688, 7.438], [3.574, 8.397, 8.514], [9.346, 6.612, 1.589], [5.985, 7.694, 3.761], [2.412, 6.135, 8.491], [3.118, 1.484, 9.505], [3.24, 7.671, 2.849], [7.081, 0.622, 4.346], [5.533, 3.063, 4.004], [1.436, 6.76, 0.939], [1.224, 8.66, 9.748], [1.531, 8.121, 6.075], [4.911, 5.161, 2.839], [3.071, 5.677, 5.44], [5.483, 3.909, 0.744], [8.79, 9.2, 0.058], [0.553, 1.022, 8.912], [3.948, 8.879, 5.603], [1.857, 9.529, 3.757], [0.226, 4.796, 9.668], [5.663, 5.509, 5.34], [5.185, 0.731, 7.102], [5.768, 10.341, 0.383], [5.076, 4.457, 8.828], [9.525, 7.101, 9.5], [9.958, 1.29, 5.72], [4.649, 3.478, 6.276], [6.456, 8.685, 9.118], [9.622, 9.25, 4.815], [7.669, 5.074, 9.863], [0.441, 8.965, 1.888], [1.226, 1.408, 1.24], [7.563, 4.803, 2.247], [0.736, 3.749, 5.058]], "Si": [[8.115, 3.476, 6.26], [2.037, 1.65, 8.276]]}}, "structure_relaxed_by_dft": {"cubic_cell_side_angstrom": 10.449, "positions_angstrom": {"Al": [[7.872, 0.942, 2.789], [5.523, 2.068, 5.531], [0.714, 0.191, 2.536], [7.153, 9.081, 0.721], [10.229, 8.004, 0.495], [7.863, 5.991, 0.92], [10.276, 2.407, 4.278], [5.432, 4.832, 7.089], [4.466, 4.452, 4.598], [1.418, 7.666, 2.697], [3.584, 9.067, 3.868], [1.838, 4.512, 8.98], [5.253, 0.775, 1.845], [0.973, 4.99, 0.883], [0.498, 3.859, 6.757], [6.483, 9.393, 3.875], [4.197, 4.881, 10.384], [5.081, 7.559, 9.029], [6.448, 3.796, 9.735], [2.683, 2.228, 0.611], [2.527, 7.408, 9.849], [3.802, 0.035, 6.353], [6.122, 3.705, 2.427], [10.182, 2.433, 1.5], [1.787, 5.007, 4.371], [0.989, 9.75, 8.379], [3.065, 2.04, 3.696]], "Hf": [[9.384, 5.34, 3.263], [8.289, 0.115, 5.994], [0.86, 10.174, 5.505], [9.057, 1.811, 8.833], [6.083, 0.433, 8.827], [9.079, 5.49, 8.357], [8.553, 8.623, 8.497], [3.117, 7.192, 6.781], [10.031, 7.385, 5.832], [5.007, 6.919, 2.152], [6.843, 7.003, 5.686]], "N": [[4.244, 6.753, 0.082], [1.843, 3.21, 7.749], [7.932, 0.2, 8.068], [8.335, 7.083, 7.184], [10.057, 9.301, 7.237], [9.323, 3.366, 7.489], [9.609, 1.328, 2.866], [0.687, 6.442, 3.902], [0.192, 4.03, 2.24], [2.56, 4.079, 0.221], [2.184, 0.286, 7.186]], "O": [[8.495, 6.586, 4.641], [9.092, 2.4, 0.185], [7.225, 2.132, 6.235], [3.979, 1.138, 4.938], [3.731, 1.699, 1.996], [6.742, 7.361, 1.045], [6.88, 2.229, 9.189], [8.723, 3.683, 4.724], [4.894, 9.928, 3.044], [0.166, 5.636, 6.896], [1.419, 1.39, 3.995], [2.962, 3.776, 3.8], [7.434, 9.707, 2.358], [6.62, 1.919, 2.011], [7.263, 4.66, 7.046], [6.937, 9.039, 5.65], [5.228, 6.693, 7.431], [3.582, 8.397, 8.519], [9.349, 6.624, 1.603], [5.976, 7.692, 3.768], [2.406, 6.137, 8.493], [3.125, 1.482, 9.51], [3.25, 7.67, 2.828], [7.062, 0.63, 4.358], [5.553, 3.066, 3.999], [1.427, 6.766, 0.936], [1.203, 8.648, 9.719], [1.53, 8.133, 6.105], [4.897, 5.154, 2.835], [3.074, 5.68, 5.447], [5.475, 3.897, 0.74], [8.8, 9.21, 0.074], [0.544, 1.021, 8.9], [3.954, 8.873, 5.599], [1.868, 9.513, 3.753], [0.222, 4.801, 9.679], [5.66, 5.506, 5.327], [5.204, 0.713, 7.087], [5.779, 10.342, 0.394], [5.078, 4.472, 8.827], [9.492, 7.09, 9.529], [9.955, 1.305, 5.714], [4.666, 3.464, 6.272], [6.458, 8.689, 9.123], [9.654, 9.257, 4.79], [7.668, 5.064, 9.866], [0.455, 8.973, 1.878], [1.224, 1.414, 1.242], [7.559, 4.819, 2.242], [0.732, 3.756, 5.057]], "Si": [[8.119, 3.478, 6.256], [2.038, 1.648, 8.278]]}}, "run_times": ["melt and quench on the learned potential PET-MAD-S 1.6 (with VASP's single points, to correct its pressure), 6 runs (99 to 101 atoms): 5,499 to 7,587 s each on 4 vCPUs (AMD EPYC).", "r²SCAN+rVV10 relaxation in VASP, 6 runs (99 to 101 atoms): 293 to 428 s each on 16 vCPUs (AMD EPYC, Intel Xeon).", "r²SCAN response to a field in VASP, 4 runs (99 to 101 atoms): 444 to 823 s each on 16 vCPUs (AMD EPYC, Intel Xeon).", "r²SCAN+rVV10 force constants in VASP, 4 runs (99 to 101 atoms): 504 to 853 s each on 16 vCPUs (AMD EPYC, Intel Xeon).", "r²SCAN+rVV10 elastic constants in VASP, 6 runs (99 to 101 atoms): 667 to 1,095 s each on 16 vCPUs (AMD EPYC, Intel Xeon).", "HSE06 levels in VASP, 4 runs (99 to 101 atoms): 128 to 161 s each on 16 vCPUs (AMD EPYC).", "r²SCAN optical spectrum in VASP, 4 runs (99 to 101 atoms): 448 to 863 s each on 16 vCPUs (AMD EPYC, Intel Xeon)."]}